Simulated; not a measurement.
{"formula": "ZrVF6", "space_group": "Fm-3m", "property": "refractive index and optical absorption", "method": {"name": "r²SCAN+U by independent particles, moved to HSE06's gap, without excitons, local fields, phonons or spin–orbit coupling", "program": "dft", "known_error": "We have no test on magnets, and in our tests on 54 other crystals with direct gaps over 1.2 eV, it missed the refractive index measured below the gap by 3% on average."}, "notes": ["In a magnet one shift for all transitions is crude, and those within an ion's own shell, which colour many such crystals, are missing. Its magnetic order, with its orbitals, has less symmetry than the given structure, and so adds to any difference between polarisations. Domains, or warmth, would average that part out.", "The onsets share the error of HSE06's gap. In our tests on 44 magnetic insulators of 3d metals, HSE06 missed the measured gap, mostly an edge of absorption, by 0.7 eV on average, and was usually too wide.", "The remaining notes are on the crystal's structure and ground state.", "In our tests on five chlorides and bromides, the gap in r²SCAN with a U was up to 1.5 eV too narrow. We have tested no fluoride, whose gap may be several eV too narrow.", "r²SCAN+U can choose the wrong magnetic order, or give one to a crystal that really has none."], "caution": "Some of these results are doubtful; see the notes after them.", "structure": {"cell": {"a": 8.161}, "sites": [["Zr", "4a", 0, 0, 0], ["V", "4b", 0.5, 0.5, 0.5], ["F", "24e", 0.2468, 0, 0]], "relaxed_in": "r²SCAN+U (U = 1 eV on V)", "starting_structure": "a measured one from the Crystallography Open Database"}, "values": {"refractive_index_at_long_wavelengths": 1.52, "electronic_permittivity": 2.32, "refractive_index_at_589_nm": 1.58, "abbe_number": 9.8, "onset_of_direct_absorption_at_1_per_μm_eV": 3.5, "onset_above_band_gap_eV": 0.17, "onset_of_direct_absorption_at_10_per_μm_eV": 3.53, "direct_absorption_at_589_nm_per_μm": 0, "efficiency_of_an_ideal_solar_cell_0.5_μm_thick_by_direct_absorption_percent": 1.2}, "ground_state": {"method": "r²SCAN+U", "program": "dft", "energy_above_hull_meV_per_atom": 2, "magnetic_order": "antiferromagnetic"}, "notes_on_the_results": {"notes": ["Every transition is moved up by 0.95 eV, which makes the least direct gap 3.43 eV, as in HSE06. The band gap in HSE06 is 3.33 eV, and without phonons nothing is absorbed between the two.", "The transition across r²SCAN+U's least direct gap is forbidden or nearly so: its Kane energy 2|p|²/m is under 0.01 eV. No transition at that point up to 3.0 eV higher has a mean Kane energy of 1 eV.", "The polarisations' onsets lie close together: their spread, from where one reaches 1 per μm to where all do, is 0.02 eV.", "Up to 10 eV, the mean ε₂, smoothed, has peaks of 5.6 at 3.6 eV and 4.5 at 9.4 eV.", "The order of its spins splits polarisations that the given structure makes alike, so the spread of the onsets is unsure, and the birefringence may owe something to that order."]}, "run_times": {"this_property": ["HSE06 single point with band energies (16 atoms, 32 k-points, bands at 1 k-point, spin-polarised): 63 s on 16 vCPUs (AMD EPYC).", "r²SCAN+U single point with independent-particle optics, 2 runs (16 atoms, 216 k-points, spin-polarised): 19 s (1 k-point for the optics, 45 empty bands) and 9.0 min (75 empty bands) on 16 vCPUs (AMD EPYC).", "Together these used 2.8 vCPU-hours."]}}